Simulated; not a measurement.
{"formula": "KNaCdO2", "space_group": "C2/c", "property": "relaxed structure and formation energy", "method": {"name": "r²SCAN", "program": "dft", "known_error": "On oxides and halides in our tests, it missed measured formation enthalpies by 0.07 eV per atom and volumes by 1% on average. Its competing phases and elements may have used any of our builds. Put on one zero, their energies agreed within 0.13 meV per atom in nine of ten, but about one magnetic run in fifty ended in another state."}, "notes": ["A learned potential took the relaxation's first steps, and DFT finished it. No distortion of lower symmetry was looked for, except any that an order of spins or orbitals brings, so the crystal may be unstable against one.", "The hull is built from a list of measured and predicted phases of these elements, in the same method. Most of those were relaxed by a learned potential and then loosely by DFT, which in a few left the potential's cell as it was.", "The formation energy is relative to bcc K, bcc Na, hcp Cd and O₂ molecules.", "Our list of phases has no other structure of this formula, so none was compared.", "The gap of an oxide of Zn, Cd, In or tetravalent Sn in r²SCAN is often half the real one."], "values": {"formation_energy_eV_per_atom": -1.322, "energy_above_hull_meV_per_atom": 1, "cohesive_energy_eV_per_atom": 3.06, "band_gap_eV": 1.63, "gap_is_direct": true, "least_direct_gap_eV": 1.63, "density_g_per_cm3": 4.0, "volume_Å3_per_atom": 17.15, "magnetic_order": "none", "dimensions_of_bonding": 3, "is_polar": false, "nearest_neighbours_Å": {"Cd–O": 2.2, "Na–O": 2.26, "K–O": 2.76}, "neighbours": {"K": "6 O (2 at 2.76, 2 at 2.87 and 2 at 3.42 Å), 2 Na at 3.08 Å and 3 Cd (2 at 3.28 and 1 at 3.39 Å) [2 more O at 4.09 Å]", "Na": "4 O (2 at 2.26 and 2 at 2.40 Å) and 1 Cd at 2.83 Å [NaO₄, with angles of 99, 100, 111 and 133°]", "Cd": "4 O (2 at 2.20 and 2 at 2.24 Å) and 1 Na at 2.83 Å [CdO₄ tetrahedron, angles 95 to 123°]", "O": "2 Cd at 2.20 and 2.24 Å, 2 Na at 2.26 and 2.40 Å and 3 K (1 at 2.76, 1 at 2.87 and 1 at 3.42 Å)"}, "shortest_distances_of_other_pairs_Å": {"Cd–Cd": 3.01, "Na–Na": 3.02, "K–K": 3.54}, "lowest_mixture_of_other_formulas": [{"formula": "K2CdO2", "space_group": "Pbcn", "share_of_atoms": 0.5, "formation_energy_eV_per_atom": -1.298, "structure_is_from": "the Materials Project"}, {"formula": "Na2CdO2", "space_group": "C2/c", "share_of_atoms": 0.5, "formation_energy_eV_per_atom": -1.348, "structure_is_from": "our own calculations"}], "energy_above_that_mixture_meV_per_atom": 1}, "structure": {"cell": {"a": 7.62, "b": 9.839, "c": 5.897, "beta": 129.12}, "sites": [["K", "4e", 0, 0.0997, 0.25], ["Na", "4e", 0, 0.4667, 0.25], ["Cd", "4e", 0, 0.7547, 0.25], ["O", "8f", 0.2159, 0.3762, 0.1493]], "relaxed_in": "r²SCAN", "before_relaxation": {"source": "a calculated one, made by putting other elements into a structure from the Materials Project or the Crystallography Open Database and relaxing it with the learned potential PET-OMat", "space_group": "C2/c", "cell": {"a": 7.746, "b": 10.091, "c": 5.97, "beta": 129.14}, "sites": [["K", "4e", 0, 0.0964, 0.25], ["Na", "4e", 0, 0.4662, 0.25], ["Cd", "4e", 0, 0.7535, 0.25], ["O", "8f", 0.2172, 0.3768, 0.1496]]}}, "notes_on_the_results": {"notes": ["Through its 4 O, Na shares edges with 2 Na and 1 Cd, and corners with 6 Cd. Through its 4 O, Cd shares edges with 1 Na and 2 Cd, and corners with 6 Na. That count leaves out K.", "The relaxed crystal is itself among the listed phases, one from our own calculations.", "No moments survive from a start with parallel spins.", "The band gap is direct, at Γ."]}, "run_times": {"relaxation_and_ground_state": ["r²SCAN single point, 2 runs (10 atoms): 11 s (60 k-points, spin-polarised) and 20 s (224 k-points) on 4 vCPUs (Intel Xeon 6975P-C).", "r²SCAN relaxation (10 atoms, 60 k-points, 6 steps): 8 s on 4 vCPUs (AMD EPYC 9R45).", "r²SCAN single point with band energies, 2 runs (10 atoms, 60 k-points): 8 s (bands at 5 k-points) and 9 s (bands at 104 k-points) on 4 vCPUs (Intel Xeon 6975P-C).", "Together these used 3.7 vCPU-minutes."]}}